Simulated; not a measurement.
{"formula": "Y2ZnO4", "space_group": "C2/m", "property": "point defect", "of": {"defect": "Cr on Zn's site"}, "method": {"name": "r²SCAN supercell at one k-point, searched from several starting structures in PBEsol, corrected for its size, and set against HSE06's band edges", "program": "VASP 6.6.1, with our DFT code for the band edges and the permittivity, and pydefect 0.10.1 for the correction", "known_error": "Twenty-nine levels of Ti to Cu, nearly all in tetrahedral semiconductors, were 0.2 eV from measured ones on average, but both in gaps of over 3.5 eV were 0.8 too high; formation energies were 0.5 eV off for Schottky and Frenkel pairs, nearly all in halides, and a like calculation of neutral oxygen vacancies was 0.8 eV off."}, "notes": ["Charges from +4 to −4 were calculated, in a supercell of 70 atoms whose images lie 9.7 Å apart. There, at one mean-value k-point, away from Γ, VASP relaxed 51 defect structures with PBEsol, and then, with r²SCAN, the best at each charge that the defect held. A relaxation stops, often at its first step in the second functional, once it is predicted to gain under 4 meV more in the first or 8 meV in the second, and that gain is counted. One that runs out of steps may have up to 50 meV left. The size correction (after Kumagai and Oba) uses a static permittivity of 11 to 25 by axis.", "Only the nearest neighbours are listed, so longer bonds may be left out.", "The remaining notes are on the crystal's structure and ground state.", "The gap in r²SCAN is typically 20 to 30% too narrow, by our tests."], "caution": "Some of these results are doubtful; see the notes after them.", "values": {"stable_charges": null, "transition_levels": null, "formation_energy_with_fermi_level_at_valence_band_top_eV": null, "formation_energy_with_fermi_level_in_mid_gap_eV": null}, "structure": {"cell": {"a": 13.357, "b": 3.541, "c": 9.724, "beta": 121.08}, "sites": [["Y", "4i", 0.1132, 0, 0.4517], ["Y", "4i", 0.3433, 0, 0.1874], ["Zn", "4i", 0.349, 0, 0.7898], ["O", "4i", 0.0809, 0, 0.6544], ["O", "4i", 0.2548, 0, 0.3677], ["O", "4i", 0.298, 0, 0.9326], ["O", "4i", 0.4546, 0, 0.7211]], "relaxed_in": "r²SCAN", "starting_structure": "a guess, made by putting other elements into another crystal's structure, and relaxing or resizing it with learned potentials"}, "ground_state": {"method": "r²SCAN", "program": "our DFT code", "energy_above_hull_meV_per_atom": 63, "magnetic_order": "none"}, "notes_on_the_results": {"notes": ["The band edges are HSE06's, by our DFT code, 4.6 eV apart. Aligned by the mean electrostatic potential, HSE06's valence-band top lies 0.76 eV below r²SCAN's, and its conduction-band bottom 0.33 eV above r²SCAN's, whose gap is 3.53 eV with the supercell's settings. Unless it is said below, a deep level stays put while those edges move, so its depth changes by that edge's shift.", "The defect's levels aren't settled, since at a charge of −4 the whole cell rearranged. Started from the same rearrangement, the perfect supercell gains nothing that matters in PBEsol, so the rearrangement is the defect's own, and reaches too far for this cell.", "The study goes on without counting those runs of the defect, so none of the numbers below is settled. That leaves no calculated state at a charge of −4, though one there may be stable. It may lie far lower, so any formation energy below may be far too high, and any charge beyond those that were calculated is a guess. As the Fermi level rises through the gap, the defect's charge goes from +4 to +3, then +2, then +1, then 0, then −1, then −2, then −3. (+4/+3) lies 0.31 eV above the valence-band top and 4.32 eV below the conduction-band bottom. (+3/+2) lies 1.12 eV above the valence-band top and 3.51 eV below the conduction-band bottom. (+2/+1) lies 2.37 eV above the valence-band top and 2.26 eV below the conduction-band bottom. (+1/0) lies 3.06 eV above the valence-band top and 1.57 eV below the conduction-band bottom. (0/−1) lies 3.22 eV above the valence-band top and 1.41 eV below the conduction-band bottom. (−1/−2) lies 3.43 eV above the valence-band top and 1.20 eV below the conduction-band bottom. (−2/−3) lies 3.92 eV above the valence-band top and 0.71 eV below the conduction-band bottom.", "At a charge of +4, it has 4 O at 1.63 to 1.68 Å, where Zn had 2 O at 1.84 Å. At a charge of +3, with one unpaired electron and 86% of the atoms' spin on one Cr, it has 4 O at 1.67 to 1.75 Å, where Zn had 2 O at 1.84 Å. At a charge of +2, with two unpaired electrons and 94% of the atoms' spin on one Cr, it has 4 O at 1.75 to 1.82 Å, where Zn had 2 O at 1.84 Å, and lies 0.3 Å off the site. At a charge of +1, with three unpaired electrons and 94% of the atoms' spin on one Cr, it has 4 O at 1.86 to 1.92 Å, where Zn had 2 O at 1.84 Å. At a charge of 0, with four unpaired electrons and 95% of the atoms' spin on one Cr, it has 4 O at 1.91 to 2.16 Å, where Zn had 4 O at 1.83 to 2.28 Å.", "Formation energy, not settled: 0.82 eV with the Fermi level in mid-gap (−5.23 eV at the valence-band top and −1.70 eV at the conduction-band bottom), under the conditions of growth that favour the defect most, with chemical potentials, counted from the elements at 0 K, of −1.47 eV for Cr and 0.00 eV for Zn, in equilibrium with elemental Zn, solid Y₂O₃ from the Materials Project, solid ZnO from the Materials Project and solid YCrO₃ from the Materials Project. Where the energy is below zero, the defect would form until it had moved the Fermi level. These energies put the crystal 63 meV per atom above its competing phases of other formulas, so it is taken as level with them, which narrows the chemical potentials' range or fixes them.", "At a charge of +1 the defect can capture a hole from the valence-band top, which frees 2.37 eV. Its luminescence isn't settled, since its levels aren't, so these numbers are only for information. The atoms then move, by 2.8 amu^½ Å in mass-weighted distance, and give 1.47 eV to phonons, so the emission peaks at 0.90 eV. Of that relaxation, 0.43 eV is the correction for the cell's size, mostly for the ions' polarisation beyond it. The motion and its forces are only those within the cell. By the forces that set off that motion, the phonons' mean energy is 61 meV, and so the Huang–Rhys factor is 24. That makes the band 0.71 eV wide at half its height in the cold, and 0.78 eV at 300 K. The two states' parabolas cross 0.14 eV up, which is the classical barrier to capture without light. Any error in HSE06's gap passes into these energies.", "At a charge of 0, −1, −2 and −4 at least one starting structure didn't settle, or rearranged the whole cell, and is left out. Where Cr has a partly filled d or f shell, its levels are less sure, since r²SCAN misplaces such a shell. The spin isn't settled, since with five unpaired electrons the charge of −3 lies only about 0.09 eV higher than with three.", "These further numbers aren't settled. A state at a charge of −4 isn't counted, since the whole cell rearranged. If it is counted, then by r²SCAN's own states, at +4, +3, +2, +1, 0, −1, −2, −3 and −4, the uncounted state at a charge of −4 misses being stable by 0.67 eV."]}, "run_times": {"this_property": ["Our DFT code, r²SCAN single point (14 atoms, 54 k-points): 9 s on 4 vCPUs (Intel Xeon).", "Our DFT code, HSE06 single point with band energies (14 atoms, 36 k-points, bands at 2 k-points): 43 s on 16 vCPUs (Intel Xeon).", "Our DFT code, r²SCAN single point with band energies (14 atoms, 108 k-points, bands at 4 k-points): 16 s on 4 vCPUs (Intel Xeon).", "Our DFT code, r²SCAN DFPT Γ-point phonons, permittivity and Born charges with their ground state (14 atoms, 54 k-points, further k-points of its own for the field's response): 34 s on 16 vCPUs (AMD EPYC).", "pydefect, finite-size charge corrections, 53 runs: 1 to 4 s each on 4 vCPUs, summing to 2.2 min.", "Its runs, timed or not, include those on the perfect crystal, and any on an element, but not those behind its hull of competing phases."]}}